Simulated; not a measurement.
{"formula": "MoFe4Ni", "space_group": "F-43m", "property": "Bader charges", "method": {"name": "r²SCAN, with Bader's analysis of the density", "program": "our DFT code", "known_error": "In our tests on over 100 crystals, our DFT code's and VASP's mean charges of an element differed by 0.01 e in the median, and by about 0.3 e at most, in perchlorates, where our DFT code's match a calculation with all the electrons."}, "notes": ["A Bader charge is not an oxidation state: in a salt it's usually smaller, and in an alloy it also counts how the atoms share the space.", "Our own script averages the atoms' charges, and gives any maximum of the density on a bond between two like atoms of a non-metal or metalloid to those atoms.", "Electrons between the atoms, as in an electride, count as an atom's unless the density has a maximum there.", "The remaining notes are on the crystal's structure and ground state.", "r²SCAN puts the magnetic metals Cr, Fe and Co too low in energy beside many of their compounds, so one that has been made can seem unstable, most of all where that element is among its competing phases.", "r²SCAN can give a metal moments that are too large, or that the real one lacks, and can choose the wrong order."], "structure": {"cell": {"a": 6.616}, "sites": [["Mo", "4a", 0, 0, 0], ["Fe", "16e", 0.625, 0.625, 0.625], ["Ni", "4c", 0.25, 0.25, 0.25]], "relaxed_in": "r²SCAN", "starting_structure": "a calculated one from the Alexandria database"}, "values": {"mean_charges_e": {"Mo": 0.55, "Fe": -0.09, "Ni": -0.2}, "mean_basin_volumes_Å3": {"Mo": 15.0, "Fe": 11.2, "Ni": 12.7}}, "ground_state": {"method": "r²SCAN", "program": "our DFT code", "energy_above_hull_meV_per_atom": 235, "magnetic_order": "ferrimagnetic"}, "run_times": {"this_property": ["Our DFT code, r²SCAN single point with Bader charges (6 atoms, 11×11×11 k-mesh, spin-polarised): 46 s on 4 vCPUs (AMD EPYC)."]}}